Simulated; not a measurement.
{"formula": "MnS", "space_group": "F-43m", "property": "the electronic and static permittivities, Born charges and optical vibrations at Γ", "method": {"name": "the dielectric response, starting from the crystal as relaxed in r²SCAN+rVV10", "program": "our DFT code", "run_in": "PBEsol+U", "as_run": ["Perturbation theory here doesn't take r²SCAN+rVV10 with spin, so the crystal was relaxed again in PBEsol+U, with a U of 3.9 eV on Mn. Its cell is then 5.0% larger, and its gap on the k-mesh is 2.82 eV."], "in_general": "Perturbation theory gives the electronic permittivity and Born charges, without dispersion corrections. Where it can't take the ground state's functional, the crystal is relaxed in another. Harmonic vibrations give the ions' part. Against measurements, r²SCAN's electronic permittivity was typically 5% off (HSE06's 2%), at worst 31% high or 66% low, and the top frequency 3%. Across 120 crystals, r²SCAN's static permittivity was typically 4% off below 20, and 21% above. Our DFT code gives the electrons' response and force constants. A repeat uses VASP. Our own scripts take slopes where VASP gives only forces or Berry phases, impose symmetry and sum rules, find the modes, and apply Gonze and Lee's formulas.", "caveats": ["In our tests on other crystals, without a U, PBEsol's electronic permittivity was typically 10% above measurement, and more at narrow gaps."]}, "notes": ["Our DFT code calculated the response to a field and the vibrations at Γ by perturbation theory in PBEsol+U, for the relaxed crystal, in its magnetic order and averaged over that order's domains."], "values": {"electronic_permittivity": 5.39, "static_permittivity": 7.9, "refractive_index": 2.321, "birefringence": 0, "lowest_optical_vibration_at_Γ_in_cm⁻¹": 284, "highest_vibration_at_Γ_without_the_longitudinal_shift_in_cm⁻¹": 284, "highest_vibration_at_Γ_with_the_longitudinal_shift_in_cm⁻¹": 343}, "structure": {"cell": {"a": 5.515}, "sites": [["Mn", "4a", 0, 0, 0], ["S", "4c", 0.25, 0.25, 0.25]], "relaxed_in": "r²SCAN+rVV10", "starting_structure": "a measured one from the Crystallography Open Database"}, "notes_on_the_results": {"notes": ["Perturbation theory here doesn't take r²SCAN+rVV10 with spin, so the crystal was relaxed again in PBEsol+U, with a U of 3.9 eV on Mn. Its cell is then 5.0% larger, and its gap on the k-mesh is 2.82 eV. In our tests on other crystals, without a U, PBEsol's electronic permittivity was typically 10% above measurement, and more at narrow gaps.", "Electronic permittivity ε∞, with the ions held: 5.39. Well below the gap and above the vibrations, the mean gives a refractive index of 2.321.", "Born charges in e, as means over directions: Mn +1.90, S −1.90.", "Static permittivity, with the ions free and the cell held: 7.85. The ions' part comes from the vibration at 284 cm⁻¹, whose kinetic energy is 63% S and 37% Mn.", "Optical vibrations at Γ, without the longitudinal shift, in cm⁻¹: 284* (×3). Those marked * are infrared-active. With the field that a long polar wave brings, the highest frequency in any direction is 343 cm⁻¹."]}, "run_times": {"this_calculation": ["Our DFT code, PBEsol+U single point, 2 runs (8 atoms, spin-polarised): 6 s (75 k-points) and 17 s (245 k-points) on 4 vCPUs (Intel Xeon).", "Our DFT code, PBEsol+U relaxation (8 atoms, 75 k-points, spin-polarised, 5 steps): 23 s on 4 vCPUs (Intel Xeon).", "Our DFT code, PBEsol+U single point with band energies, 2 runs (8 atoms, 245 k-points, spin-polarised): 24 s (bands at 3 k-points) and 31 s (bands at 38 k-points) on 4 vCPUs (Intel Xeon).", "Our DFT code, PBEsol+U DFPT Γ-point phonons, permittivity and Born charges with their ground state (8 atoms, 75 k-points, 144-point k-mesh for the field's response in a reduced basis, spin-polarised): 2.4 min on 16 vCPUs (Intel Xeon).", "Together these used 44 vCPU-minutes."]}}